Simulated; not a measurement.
{"formula": "LiZn(CO3)(OH)", "space_group": "Pmn2_1", "property": "point defect", "of": {"defect": "O vacancy", "site": ["O", "2a", 0, 0.5258, 0.9436]}, "method": {"name": "HSE06 supercell at one k-point, with the atoms held where r²SCAN left them after a search in PBEsol, and corrected for its size", "program": "VASP 6.6.1, with our DFT code for the band gap and the permittivities, and pydefect 0.10.1 for the correction", "known_error": "Seven anion vacancies' levels were 0.5 eV from measured ones on average."}, "notes": ["Only the nearest neighbours are listed, so longer bonds may be left out.", "The remaining notes are on the crystal's structure and ground state.", "The gap in r²SCAN is typically 20 to 30% too narrow, by our tests."], "caution": "Some of these results are doubtful; see the notes after them.", "structure": {"cell": {"a": 3.305, "b": 5.292, "c": 9.531}, "sites": [["Li", "2a", 0, 0.1668, 0], ["Zn", "2a", 0, 0.4295, 0.338], ["H", "2a", 0, 0.6283, 0.029], ["C", "2a", 0, 0.9413, 0.2715], ["O", "2a", 0, 0.1485, 0.1996], ["O", "2a", 0, 0.5258, 0.9436], ["O", "2a", 0, 0.728, 0.2079], ["O", "2a", 0, 0.9549, 0.4061]], "relaxed_in": "r²SCAN", "starting_structure": "a calculated one from the Open Quantum Materials Database"}, "values": {"host_band_gap_eV": 5.92, "stable_charges": [2, 0], "further_charges_may_be_stable": true, "transition_levels": [{"charges": "+2/0", "above_valence_band_eV": 1.94, "below_conduction_band_eV": 3.98}]}, "ground_state": {"method": "r²SCAN", "program": "our DFT code", "energy_above_hull_meV_per_atom": 0, "magnetic_order": "none"}, "notes_on_the_results": {"notes": ["Charges from +2 to 0 were calculated, in a supercell of 96 atoms whose images lie 10.6 Å apart. There, at one mean-value k-point, away from Γ, VASP relaxed seven defect structures with PBEsol, and then, with r²SCAN, the best at each charge that the defect held. A relaxation stops, often at its first step in the second functional, once it is predicted to gain under 4 meV more in the first or 8 meV in the second, and that gain is counted. One that runs out of steps may have up to 50 meV left. The size correction (after Kumagai and Oba) uses a static permittivity of 4.6 to 7.7 by axis. Of three sites it is on the one that is lowest at a charge of +2, by 0.72 and 0.82 eV in PBEsol. Its other charges were started only there, and on another site its levels may differ. Of the four sites that O has, only three were calculated.", "VASP then ran HSE06 on three of the defect's structures and on the perfect cell, with the atoms held. Those are the states that were stable in r²SCAN or might become so, and the hybrid hasn't tested any other charge. The valence-band top is the perfect cell's highest level, moved by r²SCAN's step from its k-point to the true top, and the gap of 5.9 eV is HSE06's by our DFT code.", "As the Fermi level rises through the gap, the defect's charge goes from +2 to 0. (+2/0) lies 1.94 eV above the valence-band top and 3.98 eV below the conduction-band bottom. It takes more than one electron at once (negative U), and there the charge +1 lies 0.81 eV higher. No negative state was found to be stable in the gap.", "Counting from the valence-band top, the study from r²SCAN's energies, in the same gap, has (+2/0) at 1.81 eV.", "At a charge of +2, one H atom nearby moves 1.0 Å away from the site, and then has 1 O at 0.97 Å. At a charge of 0, one H atom nearby moves 1.2 Å, into the empty site, and then has 2 Zn at 1.66 Å.", "No run was made at a negative charge, since the search stops where PBEsol shows no level of the defect's own for more electrons, so such a state isn't ruled out.", "HSE06 often makes so wide a gap too narrow, by a few tenths of an eV or, in the widest, by over 2 eV, so levels may lie further from one edge or both than is given, and one just inside the true gap may be missed."]}, "run_times": {"this_property": ["Our DFT code, r²SCAN single point (16 atoms, 60 k-points): 9 s on 4 vCPUs (Intel Xeon).", "Our DFT code, HSE06 single point with band energies (16 atoms, 30 k-points, bands at 3 k-points): 36 s on 16 vCPUs (AMD EPYC).", "Our DFT code, r²SCAN single point with band energies (16 atoms, 150 k-points, bands at 4 k-points): 14 s on 4 vCPUs (Intel Xeon).", "Our DFT code, r²SCAN DFPT Γ-point phonons, permittivity and Born charges with their ground state (16 atoms, 60 k-points, further k-points of its own for the field's response): 35 s on 16 vCPUs (AMD EPYC).", "pydefect, finite-size charge corrections, 10 runs: 2 to 4 s each on 4 vCPUs, summing to 29 s.", "Its runs, timed or not, include those on the perfect crystal, and the semilocal search for the defect's structures."]}}